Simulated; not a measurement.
{"formula": "Cu2O(SO4)", "space_group": "C2/m", "property": "relaxed structure and ground state", "method": {"name": "BLYP", "program": "dft", "in_general": "The crystal is relaxed with density functional theory in a plane-wave PAW code, using BLYP, a GGA functional, with spin. DFT starts from a learned potential's guess (PET-MAD or PET-OMat) where that lies near the starting structure, and from the starting structure too where the guess goes far. A few collinear magnetic orders are tried wherever a moment survives, and the relaxation keeps the starting symmetry unless such an order lowers it. All this is at 0 K, for perfectly ordered crystals, without zero-point energy, spin–orbit coupling, a Hubbard U or long-range dispersion forces."}, "caution": "Some of these results are doubtful; see the notes after them.", "values": {"volume_Å3_per_atom": 13.14, "density_g_per_cm3": 3.78, "formation_energy_eV_per_atom": -0.899, "band_gap_eV": 0.34, "least_direct_gap_eV": 0.36, "magnetic_order": "antiferromagnetic", "net_spin_moment_μB_per_formula_unit": 0.0, "largest_atomic_spin_moment_μB": 0.51}, "structure": {"cell": {"a": 9.649, "b": 6.548, "c": 8.082, "beta": 124.59}, "sites": [["Cu", "4e", 0.25, 0.25, 0], ["Cu", "4i", 0.082, 0, 0.2179], ["S", "4i", 0.4015, 0, 0.6836], ["O", "4i", 0.1492, 0, 0.0159], ["O", "4i", 0.3085, 0, 0.4599], ["O", "4i", 0.2919, 0, 0.7553], ["O", "8j", 0.0147, 0.3105, 0.7582]], "relaxed_in": "BLYP", "starting_structure": "a measured one from the Crystallography Open Database", "before_relaxation": {"space_group": "C2/m", "cell": {"a": 9.37, "b": 6.319, "c": 7.639, "beta": 122.34}, "sites": [["Cu", "4e", 0.25, 0.25, 0], ["Cu", "4i", 0.0721, 0, 0.2182], ["S", "4i", 0.3976, 0, 0.6843], ["O", "4i", 0.1514, 0, 0.0217], ["O", "4i", 0.2947, 0, 0.4593], ["O", "4i", 0.2962, 0, 0.7768], ["O", "8j", 0.0084, 0.3094, 0.7502]]}}, "measured": ["Measured at an unlisted temperature: a = 9.370 Å, b = 6.319 Å, c = 7.639 Å and β = 122.34° (Effenberger, Monatshefte für Chemie - Chemical Monthly, 1985; COD 9009694). The relaxed volume is 10.0% larger. In the measured cell, the relaxed fractional coordinates put every atom within 0.15 Å of its measured place."], "notes_on_the_results": {"notes": ["Relaxed Cu₂O(SO₄): space group C2/m, 16 atoms in the primitive cell, 13.14 Å³ per atom, 3.78 g/cm³", "Neighbours: Cu1 has 6 O (2 at 1.95, 2 at 2.02 and 2 at 2.77 Å) [CuO₄ square, angles 84 to 96°]. Cu2 has 5 O (2 at 1.94, 1 at 2.07 and 2 at 2.29 Å) [distorted CuO₅ trigonal bipyramid]. S has 4 O (1 at 1.47, 1 at 1.49 and 2 at 1.53 Å). O1 has 4 Cu (1 at 1.94, 2 at 1.95 and 1 at 2.07 Å). O2 has 1 S at 1.49 Å and 1 Cu at 1.94 Å (S–O–Cu 141°). O3 has 1 S at 1.47 Å and 2 Cu at 2.77 Å. O4 has 1 S at 1.53 Å and 2 Cu at 2.02 and 2.29 Å. The shortest Cu–Cu distance is 2.93 Å.", "Formation energy: −0.899 eV per atom, from fcc Cu (space group Fm-3m), orthorhombic S₈ (space group Fddd) and O₂ molecules.", "Magnetism: antiferromagnetic, with no net moment. Spins are parallel out to 2.93 Å, and opposed in half of the Cu1–Cu2 pairs at 3.10 Å and in all of the Cu1–Cu1 pairs at 3.27 Å. The spins form (010) layers 1.6 Å apart, two up and two down. The moments within atomic spheres, whose radii are about 0.4 of each atom's shortest bond and so grow with it, are Cu1 ±0.45, Cu2 ±0.51, O1 ±0.23, O4 ±0.03 μB.", "This is the lowest state found from 15 collinear starts. On the structure relaxed from parallel spins, rougher runs with fewer k-points give the states these energies in meV per Cu, by the share of pairs that are opposed: none of Cu2–Cu2 at 2.93 Å, half of Cu1–Cu2 at 3.10 Å, none of Cu1–Cu1 at 4.84 Å and none of Cu2–Cu2 at 5.02 Å, −8.9; this order (none of Cu2–Cu2 at 2.93 Å, half of Cu1–Cu2 at 3.10 Å, none of Cu1–Cu1 at 4.84 Å and all of Cu2–Cu2 at 5.02 Å), −8.6; all of Cu2–Cu2 at 2.93 Å, half of Cu1–Cu2 at 3.10 Å, all of Cu1–Cu1 at 4.84 Å and none of Cu2–Cu2 at 5.02 Å, −2.3; none of Cu2–Cu2 at 2.93 Å, all of Cu1–Cu2 at 3.10 Å, none of Cu1–Cu1 at 4.84 Å and none of Cu2–Cu2 at 5.02 Å, 0. With each relaxed and with the full k-points, this state lies 11.3 meV per Cu below the state that parallel spins led to. The order that is lowest in the list has no final run to set against this one, so the pattern of the opposed spins is in doubt. Some spins of a parallel start turned over by themselves, so there is no relaxed parallel state to compare with. The list leaves out further states, from −1.5 up. In the list, the state at 0 is a metal.", "This order shifts atoms by up to 0.02 Å, which is averaged out in the structure above.", "Band gap (BLYP): 0.34 eV, indirect. The least direct gap is 0.36 eV. That is in the zone of the magnetic cell, which is twice as large as the crystal's primitive cell and folds its bands."], "on_the_method": {"caveats": ["The order that is lowest in the list has no final run to set against this one, so the pattern of the opposed spins is in doubt."]}}, "run_times": {"this_calculation": ["BLYP single point (16 atoms, 48 k-points, spin-polarised): 13 s on 4 vCPUs (AMD EPYC).", "BLYP relaxation, 3 runs (spin-polarised): from 18 s (32 atoms, 48 k-points, 6 steps) to 32 s (16 atoms, 180 k-points, 7 steps) on 16 vCPUs, summing to 75 s.", "BLYP single point, 6 runs (16 atoms, light settings): from 11 s (100 k-points) to 19 s (100 k-points, spin-polarised) on 4 vCPUs (Intel Xeon), summing to 1.7 min.", "BLYP single point, 14 runs (spin-polarised): from 6 s (32 atoms, 48 k-points, light settings) to 74 s (16 atoms, 432 k-points) on 16 vCPUs, summing to 4.0 min.", "BLYP single point with band energies, 3 runs (32 atoms, 216 k-points, spin-polarised): from 67 s (bands at 88 k-points) to 2.0 min (bands at 41 k-points) on 16 vCPUs, summing to 4.3 min.", "Together these used 2.7 vCPU-hours."]}}